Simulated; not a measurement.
{"formula": "AgHg2InSe4", "space_group": "I-42m", "property": "optical response and colour of a metal", "method": {"name": "r²SCAN+rVV10", "program": "dft", "known_error": "In our tests on 21 metals, its reflectance near 633 nm missed the measured one by 4 percentage points in the median, but by 19 to 28 in copper, TiN and AuAl₂, and in an earlier test by 38 in VN."}, "notes": ["The spectrum is that of independent particles, without local fields or spin–orbit coupling. The free electrons' damping isn't calculated, but taken as 0.1 eV. The transitions between bands are smeared by 0.1 eV, and their lifetimes, which would smooth peaks and dips, are left out.", "A reflectance is a flat surface's at normal incidence, and the colour is that of its mirror reflection in daylight. They and ε are means over polarisations. The film is free-standing and has that mean ε, and the sunlight is AM1.5G. The sphere is far smaller than the wavelength, and a value for a range is a mean over photon energy.", "The remaining notes are on the crystal's structure and ground state.", "r²SCAN+rVV10 puts Cu's and Ag's filled d levels too high, so such a compound's gap is typically 0.6 to 1.1 eV too narrow, and can close."], "caution": "Some of these results are doubtful; see the notes after them.", "structure": {"cell": {"a": 6.132, "c": 12.042}, "sites": [["Ag", "2a", 0, 0, 0], ["Hg", "4d", 0, 0.5, 0.25], ["In", "2b", 0, 0, 0.5], ["Se", "8i", 0.2482, 0.2482, 0.3787]], "relaxed_in": "r²SCAN+rVV10", "starting_structure": "a calculated one from the Alexandria database"}, "values": {"unscreened_plasma_energy_of_free_electrons_eV": null, "polarisation_of_plasmon_and_onset": "none, as they are those of the mean ε", "lowest_plasmon_eV": null, "interband_onset_eV": null, "reflectance_percent": {"450 nm": 27, "550 nm": 33, "633 nm": 31, "650 nm": 30}, "permittivity_at_633_nm": {"ε1": 10, "ε2": 4.8}, "interband_ε2": {"0.5 eV": 3.4, "0.75 eV": 3.2, "1 eV": 3.2, "1.25 eV": 3.2, "1.5 eV": 3.4, "2 eV": 5.2, "3 eV": 5.9, "5 eV": 8.6}, "colour_CIELAB": {"L*": 63, "a*": -3, "b*": 6, "C*": 7}, "sunlight_absorbed_by_an_opaque_piece_percent": 71, "daylight_through_a_10_nm_film_percent": 48, "width_of_hyperbolic_range_eV": 0.0, "absorption_of_a_small_sphere_in_water_um2_per_um3": {"400 to 700 nm": 11, "700 to 1350 nm": 2.7}, "mean_interband_ε2_from_800_to_2500_nm": 3.3}, "ground_state": {"method": "r²SCAN+rVV10", "program": "dft", "energy_above_hull_meV_per_atom": 13, "magnetic_order": "none"}, "notes_on_the_results": {"notes": ["In this method it is a semimetal, whose few free carriers depend on how the Fermi level is smeared. Their plasma energy comes out about 0.1 eV (0.1 across c and 0.2 along c), which is too rough to count as a value, and the plasmon gets none either.", "Up to 8 eV, the mean ε₂ of the transitions between bands has local peaks of 7.9 at 2.3 eV, 8.5 at 5.0 eV and 7.7 at 6.7 eV. It is already over 1 at 0.3 eV, the lowest energy that is looked at, so no onset is given.", "Between 0.5 and 5 eV, a small sphere of it in water absorbs with its most prominent peak at 3.80 eV, where its cross-section for each volume is 24 μm² per μm³ and ε is 3.4 + 6.1i for the polarisation that absorbs most. By 5 eV that cross-section has risen further, to 32. The sphere's plasmon needs ε₁ near −3.5 and a small ε₂.", "From 7.24 eV to 7.34 eV, ε₁ is negative for one polarisation and positive for another. But to count as hyperbolic it has to be larger in size than ε₂ in both, and no such range is 0.05 eV wide. Within that stretch it comes nearest at 7.28 eV, where ε is 0.10 + 5.9i across c and −0.42 + 6.0i along c."]}, "run_times": {"this_property": ["r²SCAN+rVV10 single point with independent-particle optics (8 atoms, 245 k-points, 62 empty bands): 49 min on 4 vCPUs (AMD EPYC)."]}}